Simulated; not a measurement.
{"formula": "NaEuS2", "space_group": "R-3m", "property": "magnetic ordering temperature, exchange couplings and magnons", "method": {"name": "r²SCAN+U (U = 5.4 eV on Eu) linear response, with a classical Monte Carlo", "program": "The DFT code and UppASD 6.0.2", "known_error": "Our tests had too few crystals with such spins to give its error."}, "notes": ["These values belong to the calculated collinear order, which may well not be the real one, and another order would have others.", "The spins are turned slightly, with all the electrons free to relax, and the energy is mapped on E = −Σ J e·e over pairs of unit vectors, so a positive J favours parallel spins.", "The response is on a k-mesh of 256 points, with 52 empty bands and a smearing of 0.05 eV.", "The Curie–Weiss temperature is much rougher than an ordering temperature, and can have the wrong sign where couplings compete.", "The remaining notes are on the crystal's structure and ground state.", "r²SCAN can make the volume of a compound of divalent Eu 5% too small. It also binds trivalent Eu too weakly, by about 0.6 eV for each Eu atom beyond its usual error, in our test against measurement.", "r²SCAN can choose the wrong magnetic order in a metal."], "caution": "Some of these results are doubtful; see the notes after them.", "structure": {"cell": {"a": 4.108, "c": 19.548}, "sites": [["Na", "3a", 0, 0, 0], ["Eu", "3b", 0, 0, 0.5], ["S", "6c", 0, 0, 0.2437]], "relaxed_in": "r²SCAN", "starting_structure": "a calculated one from the Materials Project"}, "values": {"curie_temperature_K": null}, "ground_state": {"method": "r²SCAN", "program": "dft", "energy_above_hull_meV_per_atom": 38, "magnetic_order": "ferromagnetic", "kind_of_order_is_decided_in_this_method": false}, "notes_on_the_results": {"notes": ["None of the figures below is given as a value, since its Eu has the moment of the trivalent ion, whose real orbital moment cancels its spin, so that the real crystal may lack the model's spins on Eu.", "In this calculation it is an insulator. That is judged on a k-mesh, between whose points so narrow a gap may close. Its spins are Eu 5.99 μB, with what they induce around them.", "The chief couplings in meV, each with the first atom's number of such neighbours: Eu–Eu +0.04 (6 at 4.11 Å), +0.03 (6 at 6.93 Å), −0.15 (6 at 8.06 Å), −0.09 (6 at 8.22 Å), −0.03 (12 at 9.05 Å).", "All of one atom's couplings add up to: Eu −1.25 meV. The model fades them out between 7 and 14 Å, and each sum is of the faded ones, though the chief couplings are given whole.", "Cooled in UppASD, the model ends in a spiral or canted state, 0.94 meV per spin below this order. In that state the Eu–Eu pairs at 8.06 Å that are parallel in this order have a mean cosine of −0.82, and the Eu–Eu pairs at 9.05 Å that are parallel in this order have a mean cosine of −0.71.", "In a classical Monte Carlo (UppASD) the cooled state orders at 1.3 K, against 2.4 K in mean field. That state isn't the collinear order that was calculated. Couplings from small turns may not hold so far from the calculated order, so they suggest only that turning some spins would lower it. In one direction the order has next to no stiffness, so the Monte Carlo's figure depends much on the shape of the sample that was simulated, and isn't given as a value. The Curie–Weiss temperature is −4.8 K.", "In our tests this response put near neighbours' couplings up to about 4 meV too far in favour of the order that it started from. With couplings as weak as these, that can decide whether the order is stable, and raise its temperature and its magnons' energies and speeds.", "The remaining notes are on the crystal's structure and ground state.", "Learned potentials relaxed some other structures of this formula and put them higher, and DFT didn't calculate them, so one may still be lower.", "Its Eu has a moment of about 6 μB, which marks it as trivalent, or nearly so. The real trivalent ion has no moment in its ground state, since its orbital moment, which is left out here, cancels its spin. r²SCAN also puts its one empty majority-spin 4f level at or just above the Fermi level, which closes any real gap or makes it far too narrow.", "The magnetic order is undecided, since the lowest states are too close to rank with confidence.", "r²SCAN puts europium's filled 4f states too high, which often closes a gap, and then makes its magnetic order unreliable. In that functional the crystal's electrons nearly fill whole bands, so the real one may well be a semiconductor."]}, "run_times": {"this_property": ["r²SCAN+U single point (4 atoms, 196 k-points, spin-polarised, light settings): 6 s on 4 vCPUs (AMD EPYC).", "r²SCAN+U single point with exchange couplings (4 atoms, 256 k-points, spin-polarised): 50 s on 16 vCPUs (AMD EPYC).", "UppASD, classical Heisenberg Monte Carlo temperature scan with the model's ground state (1 spin and 54 couplings per cell, supercells of some thousands of spins): 57 s on 16 vCPUs (AMD EPYC).", "Together these used 29 vCPU-minutes."]}}